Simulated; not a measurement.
{"formula": "CuGaGeTe4", "space_group": "I-4", "property": "surface energy and band edges", "of": {"face": "(0 0 1)", "terminations": ["half a plane of Te, with Ga at 1.38 Å beneath it as cut", "half a plane of Te, with CuGe at 1.54 Å beneath it as cut"]}, "method": {"name": "r²SCAN+rVV10 on a slab, with HSE06 for the band edges that are marked so", "program": "dft", "known_error": "We haven't tested such a face's values against measurement."}, "notes": ["The surface stress is rough: in our test on one face of a metal, it went from 0.8 to 1.9 N/m with the mesh and the thickness.", "The cut leaves half of one plane on each side, and a face that ends in a whole plane can have very different values.", "The cut breaks 2.9 Cu–Te (2.58 Å), 2.9 Ga–Te (2.64 Å) and 2.9 Ge–Te (2.62 Å) bonds per nm², for the two new faces together.", "The slab's two sides differ, so its energy and stress are their means, and any pair of numbers is in the order of the terminations.", "The slab is bare and stoichiometric. A learned potential (PET-OMat) chose its cut and starting positions, from which r²SCAN+rVV10 relaxed it, with its middle held. A reconstruction may have been missed.", "The remaining notes are on the crystal's structure and ground state.", "r²SCAN+rVV10 puts Cu's and Ag's filled d levels too high, so such a compound's gap is typically 0.6 to 1.1 eV too narrow, and can close.", "With spin–orbit coupling a gap in r²SCAN+rVV10 is usually too narrow, so it needn't be nearer the real one than the gap without."], "caution": "Some of these results are doubtful; see the notes after them.", "values": {"mean_surface_energy_J_per_m2": 0.72, "ionisation_energy_eV": null, "electron_affinity_eV": null, "mean_tensile_surface_stress_averaged_over_directions_N_per_m": 0.3, "outer_atoms_move_out_from_slab_middle_A": [{"Te": 0.16}, {"Te": {"least": -0.11, "greatest": 0.11}}]}, "structure": {"cell": {"a": 5.891, "c": 11.668}, "sites": [["Cu", "2a", 0, 0, 0], ["Ga", "2c", 0, 0.5, 0.25], ["Ge", "2b", 0, 0, 0.5], ["Te", "8g", 0.2271, 0.2667, 0.868]], "relaxed_in": "r²SCAN+rVV10", "starting_structure": "a calculated one, made by putting other elements into a structure from the Materials Project or the Crystallography Open Database and relaxing it with the learned potential PET-OMat", "slab": {"atoms": 56, "thickness_A": 23.3, "surface_cell": {"a": 5.89, "b": 11.78, "gamma": 90.0}}}, "ground_state": {"method": "r²SCAN+rVV10", "program": "dft", "energy_above_hull_meV_per_atom": 0, "magnetic_order": "none"}, "notes_on_the_results": {"notes": ["Once relaxed, the slab seems to have an electric field inside, which tilts its levels from one face to the other. So its levels are unreliable, and aren't given as values.", "Relaxing forms new Cu–Ge bonds of 2.45 Å.", "It moves Ge atoms by up to 1.5 Å, so the values are of a face that has rearranged, and may no longer end as it was cut.", "The slab has no gap, because its faces have states of their own or charge passes between them. Moments or a larger reconstruction could open a gap and lower the energy.", "The values leave out spin–orbit coupling, which takes the crystal's gap from 0.37 to 0.16 eV, and can move both band edges.", "Another cut of this face gives 0.68 J/m², as the mean of its two sides."]}, "run_times": {"this_property": ["The learned potential PET-OMat, first guess at the structure, which DFT may not use (7 atoms): 8 s on 4 vCPUs (Intel Xeon).", "The learned potential PET-OMat, screening and relaxations of candidate slabs, 3 runs (at most 128 atoms): from 55 s (1 face) to 3.5 min (14 faces) on 16 vCPUs, summing to 5.6 min.", "r²SCAN+rVV10 relaxation in a fixed cell, 11 runs (cell with vacuum): from 20 s (21 atoms, 16 k-points, 6 steps) to 15 min (56 atoms, 28 k-points, 8 steps) on 16 vCPUs, summing to 29 min.", "r²SCAN+rVV10 single point, 24 runs: from 9 s (21 atoms, 16 k-points, cell with vacuum) to 7.6 min (56 atoms, 50 k-points, cell with vacuum) on 16 vCPUs, summing to 37 min.", "r²SCAN+rVV10 single point, 3 runs (7 atoms): from 26 s (180 k-points) to 29 s (150 k-points) on 4 vCPUs (Intel Xeon), summing to 83 s.", "r²SCAN+rVV10 single point with band energies (42 atoms, 15 k-points, bands at 18 k-points, cell with vacuum): 3.0 min on 16 vCPUs (Intel Xeon).", "r²SCAN+rVV10 single point with band energies, 2 runs (7 atoms, bands at 1 k-point): 9 s (75 k-points) and 12 s (5×5×5 k-mesh) on 4 vCPUs (Intel Xeon).", "HSE06 single point with band energies (7 atoms, 75 k-points, bands at 3 k-points): 31 s on 16 vCPUs (AMD EPYC).", "HSE06 single point (7 atoms, 75 k-points): 52 s on 16 vCPUs (AMD EPYC).", "HSE06 single point, 4 runs (cell with vacuum): from 83 s (21 atoms, 12 k-points) to 25 min (42 atoms, 8 k-points) on 16 vCPUs, summing to 30 min.", "Together these used 29 vCPU-hours.", "These runs were for 5 cuts of its faces together."]}}